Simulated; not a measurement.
{"formula": "Ag2HgI4", "space_group": "P-42m", "property": "orbital make-up of the electronic states", "method": {"name": "r²SCAN+rVV10, with Löwdin's projections of the states", "program": "our DFT code", "known_error": "In our tests on 61 crystals, our DFT code and VASP agreed within 0.05 eV on a centre and 1 point on a share nine times in ten, but another choice of orbitals often changes a share by 10 to 60% of itself, and typically moves a centre by 0.1 eV, or by 0.3 for an early metal's d and 0.7 for a metal's p."}, "notes": ["Our DFT code projects the states on free atoms' orbitals, made orthogonal by Löwdin's method, and our own script averages over energy, so counts and shares are approximate.", "A shell's centre is the mean energy of the middle 80% of its filled states, over all its element's atoms, and its marks are the means around their 10% and 90% points. Its count includes its share of the bonds, so a formally empty shell has one too.", "Energies are from the valence-band top, and states are counted down to −12 eV, or −17 for Hg 5d and I 5p. A shell may have gaps between its marks, so its centre is a mean and needn't be a level. Weight in a distant band can pull a mark far out, and the centre too.", "The shares of the highest filled and the lowest empty state are means over any states that are degenerate with them. Those within 0.3 eV can differ, since a flatter band nearby can outweigh that state.", "These states are calculated without spin–orbit coupling, which would split Hg 5d and I 5p.", "The remaining notes are on the crystal's structure and ground state.", "r²SCAN+rVV10 puts Cu's and Ag's filled d levels too high, so such a compound's gap is typically 1 to 2 eV too narrow, and can close.", "With spin–orbit coupling a gap in r²SCAN+rVV10 is usually too narrow, so it needn't be nearer the real one than the gap without."], "caution": "Some of these results are doubtful; see the notes after them.", "values": {"filled_shells": {"Ag 4d": {"electrons_per_atom": 9.9, "centre_eV": -2.84, "lower_mark_eV": -3.7, "upper_mark_eV": -1.1}, "Hg 5d": {"electrons_per_atom": 10.0, "centre_eV": -6.55, "lower_mark_eV": -6.7, "upper_mark_eV": -5.8}, "I 5p": {"electrons_per_atom": 5.4, "centre_eV": -2.14, "lower_mark_eV": -4.2, "upper_mark_eV": -0.5}}, "shares_within_0.3_eV_of_the_valence_band_top_percent": {"I 5p": 74, "Ag 4d": 23, "Hg 5d": 1, "the rest": 2}, "shares_within_0.3_eV_of_the_conduction_band_bottom_percent": {"I 5p": 38, "Ag 4d": 2, "the rest": 60}, "shares_of_the_highest_filled_state_percent": {"I 5p": 75, "Ag 4d": 23, "Hg 5d": 2, "the rest": 1}, "shares_of_the_lowest_empty_state_percent": {"I 5p": 31, "Ag 4d": 2, "the rest": 67}}, "structure": {"cell": {"a": 6.369, "c": 6.322}, "sites": [["Ag", "2e", 0.5, 0, 0], ["Hg", "1b", 0.5, 0.5, 0.5], ["I", "4n", 0.2319, 0.2319, 0.2668]], "relaxed_in": "r²SCAN+rVV10", "starting_structure": "a calculated one from the Materials Project"}, "ground_state": {"method": "r²SCAN+rVV10", "program": "our DFT code", "energy_above_hull_meV_per_atom": 9, "magnetic_order": "none"}, "notes_on_the_results": {"notes": ["The rest of the states lies in shells that aren't named, such as most elements' outer s, or in no orbital, as between the atoms. At the conduction-band bottom it is so large that the named shells are a poor description. Most metals' empty p shells aren't projected on, so their neighbours' counts and shares take in part of that weight."]}, "run_times": {"this_property": ["Our DFT code, r²SCAN+rVV10 single point with density of states (7 atoms, 4×4×4 k-mesh, 9×9×9 k-mesh for the density of states): 18 s on 16 vCPUs (AMD EPYC)."]}}